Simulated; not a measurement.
{"material": "amorphous LaTaO₄ on 4H-SiC", "family": "amorphous insulators on GaN and silicon carbide", "design": {"channel": "4H-SiC", "host": "La", "guest": "Ta", "share": 0.5, "nitrogen": 0}, "what": "one periodic stack of amorphous LaTaO₄ and 4H-SiC(0001), with two interfaces", "formula": "La15Ta15C120H24O72Si120", "method": "Quenched from the melt with the learned potential PET-MAD, and partly relaxed in r²SCAN with the channel's inner planes held. The barriers use this stack's line-up, HSE06 edges for the channel, and dielectric-dependent PBE0 edges for the vibrating glass. The channel is two mirrored halves, whose backs are capped with hydrogen and face each other across a gap.", "check_against_measurements": {"summary": "Barriers for holes were compared with 18 photoemission values from three groups, mostly of simple oxides on GaN. A change of insulator within one group's values was 0.63 eV off, against 1.03 eV for predicting no change, but among the metal oxides alone it was hardly better than predicting no change. Barriers for electrons failed the same check (1.6 eV off, no better than no change), and oxynitrides, the interface's own dipole and the other properties are unchecked.", "properties": {"barrier for holes": {"bar": "missed, with an error in a change of 0.63 eV, where 0.5 was allowed and predicting no change gives 1.03", "least_change_taken_as_resolved": "0.65 eV"}}, "failed": {"barrier for electrons": "an error in a change of 1.63 eV, against a bar of 0.50 and 1.60 for predicting no change"}}, "known_limit": "Against 12 measured cases on GaN and SiC, ten of this method's conduction edges were within about 0.8 eV, as often high as low. MgO's was about 3 eV too low, and that of an oxide of Al and Ti 1.5 eV too high. So a change in the barrier for electrons between insulators was no better than predicting none.", "caveats": ["By our own rule, a cell is partly crystallised if its cations' strongest Bragg peak is over half a perfect crystal's. Glassy ones have 0.15 to 0.4 of it, and some lie between.", "The hybrid's gaps of these glasses can miss those of real films by about 2 eV either way. Silica's is 9.9 eV against a measured 8.9 (Afanas'ev and Stesmans, 2000), and MgO's barriers on GaN are 2.3 eV for holes and 0.1 for electrons, against a measured 1.2 and 2.8 (Supardan and colleagues, 2019)."], "quench_ps": 13.8, "partly_crystallised": false, "strongest_bragg_peak_of_the_cations": 0.288, "barriers_ev": {"electrons": 0.438, "holes": 2.221}, "r2scan_gap_at_one_k_point_ev": 2.525, "largest_force_left_ev_angstrom": 0.534, "structure_from_learned_potential": {"lattice_angstrom": [[9.228, 5.328, 0.0], [-9.228, 5.328, 0.0], [0.0, 0.0, 44.733]], "sites_fractional": [["Si", 0.0038, 0.5076, 0.6124], ["Si", 0.1654, 0.8358, 0.6118], ["Si", 0.0012, 0.0037, 0.6115], ["Si", 0.1634, 0.3345, 0.6119], ["Si", 0.3332, 0.6722, 0.613], ["Si", 0.3304, 0.1714, 0.6128], ["Si", 0.5034, 0.5016, 0.6121], ["Si", 0.6651, 0.8325, 0.6132], ["Si", 0.4998, 0.0067, 0.6138], ["Si", 0.6716, 0.3364, 0.6132], ["Si", 0.8343, 0.672, 0.6118], ["Si", 0.8282, 0.1633, 0.6129], ["C", 0.1686, 0.6714, 0.5979], ["C", 0.3317, 0.0038, 0.5994], ["C", 0.1656, 0.1701, 0.5977], ["C", 0.3342, 0.503, 0.6], ["C", 0.5008, 0.8377, 0.5996], ["C", 0.5014, 0.3343, 0.5991], ["C", 0.6667, 0.6684, 0.5981], ["C", 0.832, 0.9987, 0.5988], ["C", 0.6661, 0.1686, 0.5983], ["C", 0.8357, 0.5053, 0.5989], ["C", 0.0004, 0.8366, 0.598], ["C", 0.997, 0.3354, 0.5991], ["Si", 0.1671, 0.6675, 0.556], ["Si", 0.3333, 0.0008, 0.5567], ["Si", 0.1665, 0.1671, 0.5559], ["Si", 0.3336, 0.5007, 0.5568], ["Si", 0.5003, 0.8344, 0.5569], ["Si", 0.5003, 0.3332, 0.5566], ["Si", 0.6667, 0.667, 0.5561], ["Si", 0.8327, 0.9995, 0.5565], ["Si", 0.6664, 0.1669, 0.5565], ["Si", 0.8336, 0.5007, 0.5565], ["Si", 0.0, 0.8337, 0.556], ["Si", 0.999, 0.3335, 0.5566], ["C", 0.1667, 0.5, 0.5424], ["C", 0.3333, 0.8333, 0.5424], ["C", 0.1667, 1.0, 0.5424], ["C", 0.3333, 0.3333, 0.5424], ["C", 0.5, 0.6667, 0.5424], ["C", 0.5, 0.1667, 0.5424], ["C", 0.6667, 0.5, 0.5424], ["C", 0.8333, 0.8333, 0.5424], ["C", 0.6667, 1.0, 0.5424], ["C", 0.8333, 0.3333, 0.5424], ["C", 0.0, 0.6667, 0.5424], ["C", 0.0, 0.1667, 0.5424], ["Si", 0.1667, 0.5, 0.5], ["Si", 0.3333, 0.8333, 0.5], ["Si", 0.1667, 1.0, 0.5], ["Si", 0.3333, 0.3333, 0.5], ["Si", 0.5, 0.6667, 0.5], ["Si", 0.5, 0.1667, 0.5], ["Si", 0.6667, 0.5, 0.5], ["Si", 0.8333, 0.8333, 0.5], ["Si", 0.6667, 1.0, 0.5], ["Si", 0.8333, 0.3333, 0.5], ["Si", 0.0, 0.6667, 0.5], ["Si", 0.0, 0.1667, 0.5], ["C", 0.1667, 0.6667, 0.486], ["C", 0.3333, 0.0, 0.486], ["C", 0.1667, 0.1667, 0.486], ["C", 0.3333, 0.5, 0.486], ["C", 0.5, 0.8333, 0.486], ["C", 0.5, 0.3333, 0.486], ["C", 0.6667, 0.6667, 0.486], ["C", 0.8333, 0.0, 0.486], ["C", 0.6667, 0.1667, 0.486], ["C", 0.8333, 0.5, 0.486], ["C", 0.0, 0.8333, 0.486], ["C", 0.0, 0.3333, 0.486], ["Si", 0.1667, 0.6667, 0.4438], ["Si", 0.3333, 0.0, 0.4438], ["Si", 0.1667, 0.1667, 0.4438], ["Si", 0.3333, 0.5, 0.4438], ["Si", 0.5, 0.8333, 0.4438], ["Si", 0.5, 0.3333, 0.4438], ["Si", 0.6667, 0.6667, 0.4438], ["Si", 0.8333, 0.0, 0.4438], ["Si", 0.6667, 0.1667, 0.4438], ["Si", 0.8333, 0.5, 0.4438], ["Si", 0.0, 0.8333, 0.4438], ["Si", 0.0, 0.3333, 0.4438], ["C", 1.0, 0.5, 0.4298], ["C", 0.1667, 0.8333, 0.4298], ["C", 0.0, 0.0, 0.4298], ["C", 0.1667, 0.3333, 0.4298], ["C", 0.3333, 0.6667, 0.4298], ["C", 0.3333, 0.1667, 0.4298], ["C", 0.5, 0.5, 0.4298], ["C", 0.6667, 0.8333, 0.4298], ["C", 0.5, 1.0, 0.4298], ["C", 0.6667, 0.3333, 0.4298], ["C", 0.8333, 0.6667, 0.4298], ["C", 0.8333, 0.1667, 0.4298], ["Si", 1.0, 0.5, 0.3875], ["Si", 0.1667, 0.8333, 0.3875], ["Si", 0.0, 0.0, 0.3875], ["Si", 0.1667, 0.3333, 0.3875], ["Si", 0.3333, 0.6667, 0.3875], ["Si", 0.3333, 0.1667, 0.3875], ["Si", 0.5, 0.5, 0.3875], ["Si", 0.6667, 0.8333, 0.3875], ["Si", 0.5, 1.0, 0.3875], ["Si", 0.6667, 0.3333, 0.3875], ["Si", 0.8333, 0.6667, 0.3875], ["Si", 0.8333, 0.1667, 0.3875], ["C", 0.1667, 0.6667, 0.3734], ["C", 0.3333, 0.0, 0.3734], ["C", 0.1667, 0.1667, 0.3734], ["C", 0.3333, 0.5, 0.3734], ["C", 0.5, 0.8333, 0.3734], ["C", 0.5, 0.3333, 0.3734], ["C", 0.6667, 0.6667, 0.3734], ["C", 0.8333, 0.0, 0.3734], ["C", 0.6667, 0.1667, 0.3734], ["C", 0.8333, 0.5, 0.3734], ["C", 0.0, 0.8333, 0.3734], ["C", 0.0, 0.3333, 0.3734], ["H", 0.1667, 0.6667, 0.3495], ["H", 0.3333, 0.0, 0.3495], ["H", 0.1667, 0.1667, 0.3495], ["H", 0.3333, 0.5, 0.3495], ["H", 0.5, 0.8333, 0.3495], ["H", 0.5, 0.3333, 0.3495], ["H", 0.6667, 0.6667, 0.3495], ["H", 0.8333, 0.0, 0.3495], ["H", 0.6667, 0.1667, 0.3495], ["H", 0.8333, 0.5, 0.3495], ["H", 0.0, 0.8333, 0.3495], ["H", 0.0, 0.3333, 0.3495], ["Si", 0.0015, 0.4982, 0.0001], ["Si", 0.1655, 0.8314, 0.9975], ["Si", 0.0003, 0.9983, 0.0005], ["Si", 0.1644, 0.3292, 0.9996], ["Si", 0.334, 0.6626, 0.9975], ["Si", 0.3262, 0.16, 0.9997], ["Si", 0.4979, 0.4943, 0.0004], ["Si", 0.6666, 0.8278, 0.999], ["Si", 0.4994, 0.9999, 0.9986], ["Si", 0.6714, 0.3333, 0.0005], ["Si", 0.8379, 0.6655, 0.0019], ["Si", 0.8322, 0.1635, 0.9996], ["C", 0.1694, 0.6668, 0.0126], ["C", 0.3315, 0.9965, 0.0131], ["C", 0.165, 0.1645, 0.0146], ["C", 0.3333, 0.4975, 0.0132], ["C", 0.5008, 0.8315, 0.0121], ["C", 0.4979, 0.3282, 0.013], ["C", 0.6663, 0.6623, 0.0136], ["C", 0.8312, 0.996, 0.013], ["C", 0.6666, 0.164, 0.0137], ["C", 0.8359, 0.4995, 0.0148], ["C", 0.0022, 0.8326, 0.0142], ["C", 0.9982, 0.3297, 0.0137], ["Si", 0.1677, 0.6674, 0.0555], ["Si", 0.3327, 0.9989, 0.0558], ["Si", 0.1665, 0.1664, 0.0565], ["Si", 0.3333, 0.4998, 0.0559], ["Si", 0.5, 0.8331, 0.0554], ["Si", 0.4992, 0.3322, 0.056], ["Si", 0.6663, 0.666, 0.0564], ["Si", 0.8326, 0.9993, 0.056], ["Si", 0.6667, 0.166, 0.0561], ["Si", 0.834, 0.5, 0.0567], ["Si", 0.0011, 0.8333, 0.0564], ["Si", 0.9994, 0.3325, 0.0561], ["C", 0.1667, 0.5, 0.0702], ["C", 0.3333, 0.8333, 0.0702], ["C", 0.1667, 1.0, 0.0702], ["C", 0.3333, 0.3333, 0.0702], ["C", 0.5, 0.6667, 0.0702], ["C", 0.5, 0.1667, 0.0702], ["C", 0.6667, 0.5, 0.0702], ["C", 0.8333, 0.8333, 0.0702], ["C", 0.6667, 1.0, 0.0702], ["C", 0.8333, 0.3333, 0.0702], ["C", 0.0, 0.6667, 0.0702], ["C", 0.0, 0.1667, 0.0702], ["Si", 0.1667, 0.5, 0.1126], ["Si", 0.3333, 0.8333, 0.1126], ["Si", 0.1667, 1.0, 0.1126], ["Si", 0.3333, 0.3333, 0.1126], ["Si", 0.5, 0.6667, 0.1126], ["Si", 0.5, 0.1667, 0.1126], ["Si", 0.6667, 0.5, 0.1126], ["Si", 0.8333, 0.8333, 0.1126], ["Si", 0.6667, 1.0, 0.1126], ["Si", 0.8333, 0.3333, 0.1126], ["Si", 0.0, 0.6667, 0.1126], ["Si", 0.0, 0.1667, 0.1126], ["C", 0.1667, 0.6667, 0.1267], ["C", 0.3333, 0.0, 0.1267], ["C", 0.1667, 0.1667, 0.1267], ["C", 0.3333, 0.5, 0.1267], ["C", 0.5, 0.8333, 0.1267], ["C", 0.5, 0.3333, 0.1267], ["C", 0.6667, 0.6667, 0.1267], ["C", 0.8333, 0.0, 0.1267], ["C", 0.6667, 0.1667, 0.1267], ["C", 0.8333, 0.5, 0.1267], ["C", 0.0, 0.8333, 0.1267], ["C", 0.0, 0.3333, 0.1267], ["Si", 0.1667, 0.6667, 0.1689], ["Si", 0.3333, 0.0, 0.1689], ["Si", 0.1667, 0.1667, 0.1689], ["Si", 0.3333, 0.5, 0.1689], ["Si", 0.5, 0.8333, 0.1689], ["Si", 0.5, 0.3333, 0.1689], ["Si", 0.6667, 0.6667, 0.1689], ["Si", 0.8333, 0.0, 0.1689], ["Si", 0.6667, 0.1667, 0.1689], ["Si", 0.8333, 0.5, 0.1689], ["Si", 0.0, 0.8333, 0.1689], ["Si", 0.0, 0.3333, 0.1689], ["C", 1.0, 0.5, 0.1828], ["C", 0.1667, 0.8333, 0.1828], ["C", 0.0, 0.0, 0.1828], ["C", 0.1667, 0.3333, 0.1828], ["C", 0.3333, 0.6667, 0.1828], ["C", 0.3333, 0.1667, 0.1828], ["C", 0.5, 0.5, 0.1828], ["C", 0.6667, 0.8333, 0.1828], ["C", 0.5, 1.0, 0.1828], ["C", 0.6667, 0.3333, 0.1828], ["C", 0.8333, 0.6667, 0.1828], ["C", 0.8333, 0.1667, 0.1828], ["Si", 1.0, 0.5, 0.2251], ["Si", 0.1667, 0.8333, 0.2251], ["Si", 0.0, 0.0, 0.2251], ["Si", 0.1667, 0.3333, 0.2251], ["Si", 0.3333, 0.6667, 0.2251], ["Si", 0.3333, 0.1667, 0.2251], ["Si", 0.5, 0.5, 0.2251], ["Si", 0.6667, 0.8333, 0.2251], ["Si", 0.5, 1.0, 0.2251], ["Si", 0.6667, 0.3333, 0.2251], ["Si", 0.8333, 0.6667, 0.2251], ["Si", 0.8333, 0.1667, 0.2251], ["C", 0.1667, 0.6667, 0.2392], ["C", 0.3333, 0.0, 0.2392], ["C", 0.1667, 0.1667, 0.2392], ["C", 0.3333, 0.5, 0.2392], ["C", 0.5, 0.8333, 0.2392], ["C", 0.5, 0.3333, 0.2392], ["C", 0.6667, 0.6667, 0.2392], ["C", 0.8333, 0.0, 0.2392], ["C", 0.6667, 0.1667, 0.2392], ["C", 0.8333, 0.5, 0.2392], ["C", 0.0, 0.8333, 0.2392], ["C", 0.0, 0.3333, 0.2392], ["H", 0.1667, 0.6667, 0.2632], ["H", 0.3333, 0.0, 0.2632], ["H", 0.1667, 0.1667, 0.2632], ["H", 0.3333, 0.5, 0.2632], ["H", 0.5, 0.8333, 0.2632], ["H", 0.5, 0.3333, 0.2632], ["H", 0.6667, 0.6667, 0.2632], ["H", 0.8333, 0.0, 0.2632], ["H", 0.6667, 0.1667, 0.2632], ["H", 0.8333, 0.5, 0.2632], ["H", 0.0, 0.8333, 0.2632], ["H", 0.0, 0.3333, 0.2632], ["O", 0.3098, 0.2899, 0.8092], ["O", 0.8374, 0.6951, 0.6488], ["O", 0.8487, 0.1845, 0.7533], ["Ta", 0.2738, 0.7054, 0.8599], ["Ta", 0.0101, 0.8542, 0.6776], ["La", 0.3025, 0.9286, 0.7888], ["O", 0.448, 0.358, 0.8944], ["O", 0.2062, 0.3456, 0.7537], ["O", 0.987, 0.3481, 0.9119], ["O", 0.1471, 0.0308, 0.7755], ["O", 0.2044, 0.803, 0.8345], ["O", 0.6728, 0.519, 0.7016], ["O", 0.3391, 0.6347, 0.754], ["O", 0.9743, 0.8385, 0.9116], ["O", 0.7577, 0.5894, 0.7944], ["O", 0.1536, 0.8361, 0.9602], ["Ta", 0.1893, 0.6829, 0.68], ["La", 0.4777, 0.8382, 0.9265], ["O", 0.0025, 0.5016, 0.964], ["O", 0.342, 0.6579, 0.9609], ["O", 0.5213, 0.2532, 0.7462], ["La", 0.9528, 0.6315, 0.8252], ["O", 0.841, 0.6704, 0.9643], ["La", 0.5673, 0.6996, 0.8105], ["O", 0.0178, 0.9659, 0.853], ["La", 0.5529, 0.3485, 0.8016], ["Ta", 0.1648, 0.2036, 0.68], ["O", 0.9929, 0.4407, 0.8076], ["La", 0.5114, 0.2692, 0.6853], ["O", 0.0596, 0.5345, 0.8609], ["Ta", 0.6926, 0.2464, 0.7459], ["O", 0.3328, 0.6215, 0.8322], ["O", 0.4097, 0.1044, 0.8248], ["O", 0.1411, 0.1527, 0.9115], ["Ta", 0.7028, 0.014, 0.7741], ["O", 0.4512, 0.8692, 0.8723], ["Ta", 0.1348, 0.998, 0.9332], ["O", 0.3195, 0.1856, 0.6493], ["O", 0.2529, 0.6503, 0.9026], ["Ta", 0.8538, 0.8675, 0.8753], ["O", 0.1732, 0.3358, 0.8628], ["O", 0.5337, 0.5097, 0.841], ["La", 0.6078, 0.0854, 0.8482], ["O", 0.8396, 0.4408, 0.7406], ["O", 0.5275, 0.5103, 0.649], ["La", 0.8413, 0.6754, 0.7488], ["La", 0.0765, 0.4982, 0.7601], ["O", 0.4965, 0.0159, 0.6499], ["O", 0.1444, 0.5228, 0.704], ["La", 0.2409, 0.4176, 0.9201], ["O", 0.671, 0.2012, 0.7891], ["O", 0.3086, 0.1454, 0.9627], ["O", 0.3217, 0.682, 0.6496], ["O", 0.6561, 0.8129, 0.65], ["Ta", 0.1557, 0.2044, 0.7845], ["O", 0.0136, 0.203, 0.8089], ["O", 0.6701, 0.364, 0.8541], ["O", 0.1509, 0.0222, 0.6968], ["O", 0.0284, 0.71, 0.699], ["O", 0.333, 0.8321, 0.7007], ["O", 0.1526, 0.3218, 0.6485], ["O", 0.5091, 0.4977, 0.9614], ["O", 0.0172, 0.0062, 0.6484], ["Ta", 0.6762, 0.6397, 0.9412], ["Ta", 0.6574, 0.6512, 0.6777], ["O", 0.6617, 0.1314, 0.9068], ["O", 0.8269, 0.1519, 0.9622], ["O", 0.5705, 0.9919, 0.7451], ["La", 0.2526, 0.1565, 0.8637], ["O", 0.0224, 0.5264, 0.6488], ["O", 0.558, 0.9246, 0.8053], ["O", 0.8352, 0.8126, 0.6986], ["La", 0.909, 0.3279, 0.6822], ["La", 0.9998, 0.6115, 0.9249], ["O", 0.1637, 0.3264, 0.9638], ["O", 0.686, 0.3421, 0.6493], ["O", 0.4981, 0.0057, 0.9619], ["O", 0.7204, 0.8606, 0.8477], ["O", 0.8165, 0.1461, 0.6487], ["Ta", 0.8416, 0.1653, 0.9206], ["O", 0.5149, 0.661, 0.703], ["O", 0.7419, 0.8636, 0.77], ["O", 0.8546, 0.2128, 0.858], ["Ta", 0.0264, 0.3485, 0.8427], ["O", 0.666, 0.8041, 0.9613], ["O", 0.3277, 0.3488, 0.7017], ["Ta", 0.3883, 0.5147, 0.7344], ["O", 0.062, 0.7089, 0.7746], ["O", 0.1468, 0.8248, 0.649], ["La", 0.5744, 0.9334, 0.6881], ["O", 0.8352, 0.0018, 0.9034], ["O", 0.7234, 0.5146, 0.9159], ["La", 0.5132, 0.2198, 0.9314], ["O", 0.2926, 0.0205, 0.9068], ["O", 0.5224, 0.5215, 0.7599], ["O", 0.6728, 0.19, 0.7039], ["O", 0.6826, 0.3396, 0.9647], ["O", 0.8141, 0.6705, 0.8646], ["Ta", 0.6269, 0.4894, 0.8744], ["O", 0.6268, 0.6909, 0.9044], ["O", 0.0115, 0.1886, 0.6996], ["O", 0.0076, 0.9986, 0.9643]]}, "structure_after_r2scan": {"lattice_angstrom": [[9.228, 5.328, 0.0], [-9.228, 5.328, 0.0], [0.0, 0.0, 44.733]], "sites_fractional": [["Si", 0.0037, 0.5065, 0.6133], ["Si", 0.1656, 0.8347, 0.6122], ["Si", 0.0013, 0.0032, 0.6117], ["Si", 0.1632, 0.3338, 0.6122], ["Si", 0.3329, 0.6715, 0.6135], ["Si", 0.3305, 0.1708, 0.6132], ["Si", 0.5028, 0.5008, 0.6125], ["Si", 0.6648, 0.8323, 0.6135], ["Si", 0.4994, 0.0061, 0.614], ["Si", 0.6713, 0.3359, 0.6136], ["Si", 0.8338, 0.671, 0.6121], ["Si", 0.8281, 0.1631, 0.6135], ["C", 0.1683, 0.6702, 0.5983], ["C", 0.3314, 0.0031, 0.5996], ["C", 0.1657, 0.1697, 0.5979], ["C", 0.3339, 0.5026, 0.6003], ["C", 0.5004, 0.837, 0.5999], ["C", 0.5012, 0.334, 0.5993], ["C", 0.6663, 0.668, 0.5984], ["C", 0.832, 0.9986, 0.5992], ["C", 0.6661, 0.1683, 0.5986], ["C", 0.8359, 0.5047, 0.5994], ["C", 0.0003, 0.8358, 0.5983], ["C", 0.997, 0.3348, 0.5995], ["Si", 0.1669, 0.6673, 0.5563], ["Si", 0.3331, 0.0006, 0.5568], ["Si", 0.1665, 0.167, 0.5561], ["Si", 0.3335, 0.5006, 0.5569], ["Si", 0.5002, 0.8342, 0.557], ["Si", 0.5003, 0.333, 0.5568], ["Si", 0.6666, 0.6669, 0.5563], ["Si", 0.8327, 0.9995, 0.5567], ["Si", 0.6664, 0.1668, 0.5567], ["Si", 0.8338, 0.5006, 0.5567], ["Si", 0.0, 0.8336, 0.5561], ["Si", 0.9989, 0.3334, 0.5569], ["C", 0.1667, 0.5, 0.5424], ["C", 0.3333, 0.8333, 0.5424], ["C", 0.1667, 1.0, 0.5424], ["C", 0.3333, 0.3333, 0.5424], ["C", 0.5, 0.6667, 0.5424], ["C", 0.5, 0.1667, 0.5424], ["C", 0.6667, 0.5, 0.5424], ["C", 0.8333, 0.8333, 0.5424], ["C", 0.6667, 1.0, 0.5424], ["C", 0.8333, 0.3333, 0.5424], ["C", 0.0, 0.6667, 0.5424], ["C", 0.0, 0.1667, 0.5424], ["Si", 0.1667, 0.5, 0.5], ["Si", 0.3333, 0.8333, 0.5], ["Si", 0.1667, 1.0, 0.5], ["Si", 0.3333, 0.3333, 0.5], ["Si", 0.5, 0.6667, 0.5], ["Si", 0.5, 0.1667, 0.5], ["Si", 0.6667, 0.5, 0.5], ["Si", 0.8333, 0.8333, 0.5], ["Si", 0.6667, 1.0, 0.5], ["Si", 0.8333, 0.3333, 0.5], ["Si", 0.0, 0.6667, 0.5], ["Si", 0.0, 0.1667, 0.5], ["C", 0.1667, 0.6667, 0.486], ["C", 0.3333, 0.0, 0.486], ["C", 0.1667, 0.1667, 0.486], ["C", 0.3333, 0.5, 0.486], ["C", 0.5, 0.8333, 0.486], ["C", 0.5, 0.3333, 0.486], ["C", 0.6667, 0.6667, 0.486], ["C", 0.8333, 0.0, 0.486], ["C", 0.6667, 0.1667, 0.486], ["C", 0.8333, 0.5, 0.486], ["C", 0.0, 0.8333, 0.486], ["C", 0.0, 0.3333, 0.486], ["Si", 0.1667, 0.6667, 0.4438], ["Si", 0.3333, 0.0, 0.4438], ["Si", 0.1667, 0.1667, 0.4438], ["Si", 0.3333, 0.5, 0.4438], ["Si", 0.5, 0.8333, 0.4438], ["Si", 0.5, 0.3333, 0.4438], ["Si", 0.6667, 0.6667, 0.4438], ["Si", 0.8333, 0.0, 0.4438], ["Si", 0.6667, 0.1667, 0.4438], ["Si", 0.8333, 0.5, 0.4438], ["Si", 0.0, 0.8333, 0.4438], ["Si", 0.0, 0.3333, 0.4438], ["C", 1.0, 0.5, 0.4298], ["C", 0.1667, 0.8333, 0.4298], ["C", 0.0, 0.0, 0.4298], ["C", 0.1667, 0.3333, 0.4298], ["C", 0.3333, 0.6667, 0.4298], ["C", 0.3333, 0.1667, 0.4298], ["C", 0.5, 0.5, 0.4298], ["C", 0.6667, 0.8333, 0.4298], ["C", 0.5, 1.0, 0.4298], ["C", 0.6667, 0.3333, 0.4298], ["C", 0.8333, 0.6667, 0.4298], ["C", 0.8333, 0.1667, 0.4298], ["Si", 1.0, 0.5, 0.3875], ["Si", 0.1667, 0.8333, 0.3875], ["Si", 0.0, 0.0, 0.3875], ["Si", 0.1667, 0.3333, 0.3875], ["Si", 0.3333, 0.6667, 0.3875], ["Si", 0.3333, 0.1667, 0.3875], ["Si", 0.5, 0.5, 0.3875], ["Si", 0.6667, 0.8333, 0.3875], ["Si", 0.5, 1.0, 0.3875], ["Si", 0.6667, 0.3333, 0.3875], ["Si", 0.8333, 0.6667, 0.3875], ["Si", 0.8333, 0.1667, 0.3875], ["C", 0.1667, 0.6667, 0.3734], ["C", 0.3333, 0.0, 0.3734], ["C", 0.1667, 0.1667, 0.3734], ["C", 0.3333, 0.5, 0.3734], ["C", 0.5, 0.8333, 0.3734], ["C", 0.5, 0.3333, 0.3734], ["C", 0.6667, 0.6667, 0.3734], ["C", 0.8333, 0.0, 0.3734], ["C", 0.6667, 0.1667, 0.3734], ["C", 0.8333, 0.5, 0.3734], ["C", 0.0, 0.8333, 0.3734], ["C", 0.0, 0.3333, 0.3734], ["H", 0.1667, 0.6667, 0.3495], ["H", 0.3333, 0.0, 0.3495], ["H", 0.1667, 0.1667, 0.3495], ["H", 0.3333, 0.5, 0.3495], ["H", 0.5, 0.8333, 0.3495], ["H", 0.5, 0.3333, 0.3495], ["H", 0.6667, 0.6667, 0.3495], ["H", 0.8333, 0.0, 0.3495], ["H", 0.6667, 0.1667, 0.3495], ["H", 0.8333, 0.5, 0.3495], ["H", 0.0, 0.8333, 0.3495], ["H", 0.0, 0.3333, 0.3495], ["Si", 0.9999, 0.4981, 0.9995], ["Si", 0.1642, 0.8329, 0.9973], ["Si", 0.999, 0.9987, 0.0017], ["Si", 0.1649, 0.3312, 0.9999], ["Si", 0.335, 0.6644, 0.997], ["Si", 0.3265, 0.1612, 0.9992], ["Si", 0.496, 0.4936, 0.0016], ["Si", 0.6668, 0.8271, 0.9994], ["Si", 0.4999, 0.9993, 0.9981], ["Si", 0.6674, 0.3326, 0.0007], ["Si", 0.8369, 0.6651, 0.0024], ["Si", 0.8348, 0.1651, 0.999], ["C", 0.1687, 0.6673, 0.0119], ["C", 0.332, 0.9972, 0.0126], ["C", 0.1654, 0.1656, 0.0146], ["C", 0.3327, 0.499, 0.0136], ["C", 0.5011, 0.8319, 0.0122], ["C", 0.496, 0.3279, 0.0138], ["C", 0.6657, 0.6616, 0.0142], ["C", 0.8304, 0.9967, 0.0134], ["C", 0.6675, 0.1644, 0.0131], ["C", 0.8344, 0.4984, 0.0148], ["C", 0.0011, 0.8326, 0.0146], ["C", 0.9985, 0.331, 0.0137], ["Si", 0.1676, 0.6674, 0.0551], ["Si", 0.3328, 0.999, 0.0555], ["Si", 0.1669, 0.1667, 0.0564], ["Si", 0.333, 0.5, 0.056], ["Si", 0.5, 0.8331, 0.0553], ["Si", 0.4986, 0.3318, 0.0562], ["Si", 0.6662, 0.6658, 0.0566], ["Si", 0.8322, 0.9995, 0.0561], ["Si", 0.667, 0.1659, 0.0557], ["Si", 0.8339, 0.4996, 0.0566], ["Si", 0.001, 0.8332, 0.0565], ["Si", 0.9993, 0.3327, 0.056], ["C", 0.1667, 0.5, 0.0702], ["C", 0.3333, 0.8333, 0.0702], ["C", 0.1667, 1.0, 0.0702], ["C", 0.3333, 0.3333, 0.0702], ["C", 0.5, 0.6667, 0.0702], ["C", 0.5, 0.1667, 0.0702], ["C", 0.6667, 0.5, 0.0702], ["C", 0.8333, 0.8333, 0.0702], ["C", 0.6667, 1.0, 0.0702], ["C", 0.8333, 0.3333, 0.0702], ["C", 0.0, 0.6667, 0.0702], ["C", 0.0, 0.1667, 0.0702], ["Si", 0.1667, 0.5, 0.1126], ["Si", 0.3333, 0.8333, 0.1126], ["Si", 0.1667, 1.0, 0.1126], ["Si", 0.3333, 0.3333, 0.1126], ["Si", 0.5, 0.6667, 0.1126], ["Si", 0.5, 0.1667, 0.1126], ["Si", 0.6667, 0.5, 0.1126], ["Si", 0.8333, 0.8333, 0.1126], ["Si", 0.6667, 1.0, 0.1126], ["Si", 0.8333, 0.3333, 0.1126], ["Si", 0.0, 0.6667, 0.1126], ["Si", 0.0, 0.1667, 0.1126], ["C", 0.1667, 0.6667, 0.1267], ["C", 0.3333, 0.0, 0.1267], ["C", 0.1667, 0.1667, 0.1267], ["C", 0.3333, 0.5, 0.1267], ["C", 0.5, 0.8333, 0.1267], ["C", 0.5, 0.3333, 0.1267], ["C", 0.6667, 0.6667, 0.1267], ["C", 0.8333, 0.0, 0.1267], ["C", 0.6667, 0.1667, 0.1267], ["C", 0.8333, 0.5, 0.1267], ["C", 0.0, 0.8333, 0.1267], ["C", 0.0, 0.3333, 0.1267], ["Si", 0.1667, 0.6667, 0.1689], ["Si", 0.3333, 0.0, 0.1689], ["Si", 0.1667, 0.1667, 0.1689], ["Si", 0.3333, 0.5, 0.1689], ["Si", 0.5, 0.8333, 0.1689], ["Si", 0.5, 0.3333, 0.1689], ["Si", 0.6667, 0.6667, 0.1689], ["Si", 0.8333, 0.0, 0.1689], ["Si", 0.6667, 0.1667, 0.1689], ["Si", 0.8333, 0.5, 0.1689], ["Si", 0.0, 0.8333, 0.1689], ["Si", 0.0, 0.3333, 0.1689], ["C", 1.0, 0.5, 0.1828], ["C", 0.1667, 0.8333, 0.1828], ["C", 0.0, 0.0, 0.1828], ["C", 0.1667, 0.3333, 0.1828], ["C", 0.3333, 0.6667, 0.1828], ["C", 0.3333, 0.1667, 0.1828], ["C", 0.5, 0.5, 0.1828], ["C", 0.6667, 0.8333, 0.1828], ["C", 0.5, 1.0, 0.1828], ["C", 0.6667, 0.3333, 0.1828], ["C", 0.8333, 0.6667, 0.1828], ["C", 0.8333, 0.1667, 0.1828], ["Si", 1.0, 0.5, 0.2251], ["Si", 0.1667, 0.8333, 0.2251], ["Si", 0.0, 0.0, 0.2251], ["Si", 0.1667, 0.3333, 0.2251], ["Si", 0.3333, 0.6667, 0.2251], ["Si", 0.3333, 0.1667, 0.2251], ["Si", 0.5, 0.5, 0.2251], ["Si", 0.6667, 0.8333, 0.2251], ["Si", 0.5, 1.0, 0.2251], ["Si", 0.6667, 0.3333, 0.2251], ["Si", 0.8333, 0.6667, 0.2251], ["Si", 0.8333, 0.1667, 0.2251], ["C", 0.1667, 0.6667, 0.2392], ["C", 0.3333, 0.0, 0.2392], ["C", 0.1667, 0.1667, 0.2392], ["C", 0.3333, 0.5, 0.2392], ["C", 0.5, 0.8333, 0.2392], ["C", 0.5, 0.3333, 0.2392], ["C", 0.6667, 0.6667, 0.2392], ["C", 0.8333, 0.0, 0.2392], ["C", 0.6667, 0.1667, 0.2392], ["C", 0.8333, 0.5, 0.2392], ["C", 0.0, 0.8333, 0.2392], ["C", 0.0, 0.3333, 0.2392], ["H", 0.1667, 0.6667, 0.2632], ["H", 0.3333, 0.0, 0.2632], ["H", 0.1667, 0.1667, 0.2632], ["H", 0.3333, 0.5, 0.2632], ["H", 0.5, 0.8333, 0.2632], ["H", 0.5, 0.3333, 0.2632], ["H", 0.6667, 0.6667, 0.2632], ["H", 0.8333, 0.0, 0.2632], ["H", 0.6667, 0.1667, 0.2632], ["H", 0.8333, 0.5, 0.2632], ["H", 0.0, 0.8333, 0.2632], ["H", 0.0, 0.3333, 0.2632], ["O", 0.2718, 0.2531, 0.8116], ["O", 0.836, 0.6934, 0.6494], ["O", 0.8762, 0.211, 0.7509], ["Ta", 0.2923, 0.7517, 0.861], ["Ta", 0.0104, 0.8521, 0.6775], ["La", 0.2978, 0.9101, 0.7855], ["O", 0.4394, 0.3577, 0.8964], ["O", 0.205, 0.3358, 0.755], ["O", 0.0092, 0.3649, 0.907], ["O", 0.1637, 0.0195, 0.77], ["O", 0.1961, 0.8239, 0.8353], ["O", 0.6689, 0.5174, 0.7023], ["O", 0.3266, 0.6239, 0.7567], ["O", 0.9711, 0.8395, 0.9131], ["O", 0.7541, 0.5931, 0.7953], ["O", 0.1484, 0.8408, 0.9601], ["Ta", 0.1918, 0.6814, 0.6809], ["La", 0.5145, 0.8492, 0.9253], ["O", 0.9971, 0.5, 0.9633], ["O", 0.3489, 0.6632, 0.9604], ["O", 0.52, 0.2458, 0.7479], ["La", 0.9515, 0.6337, 0.8253], ["O", 0.8398, 0.6676, 0.965], ["La", 0.5776, 0.7027, 0.8075], ["O", 0.007, 0.9715, 0.855], ["La", 0.5386, 0.3425, 0.7988], ["Ta", 0.1624, 0.2001, 0.6797], ["O", 0.0223, 0.4424, 0.8185], ["La", 0.512, 0.2672, 0.6855], ["O", 0.0672, 0.5839, 0.8694], ["Ta", 0.6899, 0.2331, 0.7482], ["O", 0.3665, 0.6931, 0.8314], ["O", 0.4262, 0.0997, 0.8182], ["O", 0.1004, 0.1509, 0.9132], ["Ta", 0.7735, 0.0253, 0.7734], ["O", 0.4522, 0.9257, 0.8745], ["Ta", 0.1273, 0.0066, 0.9339], ["O", 0.3197, 0.1837, 0.6498], ["O", 0.3007, 0.6678, 0.8999], ["Ta", 0.8449, 0.8596, 0.8768], ["O", 0.1947, 0.3646, 0.8637], ["O", 0.5231, 0.5052, 0.8406], ["La", 0.6349, 0.1114, 0.8431], ["O", 0.8414, 0.4332, 0.7393], ["O", 0.526, 0.5087, 0.6495], ["La", 0.8406, 0.6588, 0.7463], ["La", 0.0604, 0.4687, 0.7636], ["O", 0.4953, 0.0147, 0.6503], ["O", 0.1488, 0.523, 0.7058], ["La", 0.2699, 0.4426, 0.9227], ["O", 0.706, 0.257, 0.7915], ["O", 0.3094, 0.1488, 0.9621], ["O", 0.3225, 0.6809, 0.6503], ["O", 0.6559, 0.8136, 0.6507], ["Ta", 0.1441, 0.1754, 0.7809], ["O", 0.9616, 0.1212, 0.7969], ["O", 0.6552, 0.3543, 0.8571], ["O", 0.1491, 0.02, 0.6972], ["O", 0.0325, 0.7108, 0.6997], ["O", 0.3366, 0.8295, 0.7022], ["O", 0.1522, 0.3213, 0.6489], ["O", 0.5019, 0.4936, 0.9628], ["O", 0.0175, 0.0055, 0.6488], ["Ta", 0.6708, 0.6263, 0.9424], ["Ta", 0.656, 0.6505, 0.6778], ["O", 0.6998, 0.1523, 0.9103], ["O", 0.8454, 0.1602, 0.9613], ["O", 0.6102, 0.0149, 0.75], ["La", 0.2415, 0.161, 0.8637], ["O", 0.0226, 0.5241, 0.65], ["O", 0.6436, 0.9583, 0.8056], ["O", 0.8353, 0.8075, 0.699], ["La", 0.9071, 0.3274, 0.6835], ["La", 0.9985, 0.6221, 0.9251], ["O", 0.1668, 0.3337, 0.9639], ["O", 0.6851, 0.3421, 0.6497], ["O", 0.5006, 0.0022, 0.9613], ["O", 0.7022, 0.8334, 0.8506], ["O", 0.8156, 0.1468, 0.6495], ["Ta", 0.8758, 0.1695, 0.9199], ["O", 0.5157, 0.6616, 0.7044], ["O", 0.765, 0.8537, 0.764], ["O", 0.8747, 0.2055, 0.8607], ["Ta", 0.0374, 0.3873, 0.8584], ["O", 0.6672, 0.7989, 0.9621], ["O", 0.3226, 0.3459, 0.7025], ["Ta", 0.3801, 0.5136, 0.734], ["O", 0.0584, 0.6899, 0.7767], ["O", 0.1478, 0.8226, 0.6496], ["La", 0.5795, 0.9381, 0.6877], ["O", 0.805, 0.9738, 0.9063], ["O", 0.7183, 0.5081, 0.9166], ["La", 0.5187, 0.2093, 0.929], ["O", 0.2786, 0.0393, 0.9057], ["O", 0.5109, 0.5158, 0.7604], ["O", 0.6688, 0.1873, 0.704], ["O", 0.6649, 0.3387, 0.9649], ["O", 0.8104, 0.6633, 0.867], ["Ta", 0.6148, 0.4878, 0.8745], ["O", 0.6071, 0.671, 0.9063], ["O", 0.0074, 0.1812, 0.6994], ["O", 0.0023, 0.0001, 0.9655]]}, "definitions": "The barrier for holes is the channel's valence edge less the insulator's, and that for electrons is the insulator's conduction edge less the channel's. By our own rule, the glass's valence edge passes over one filled level for every 20 anions, which in oxides usually puts it 0.2 to 0.7 eV under the highest, and with nitrogen can put it further. Its conduction edge passes over up to as many empty levels that are spread over fewer than ten atoms.", "run_times": ["r²SCAN and HSE06 on the channel's crystal (8 atoms): 8 s on 16 vCPUs (Intel Xeon).", "melt, quench and vibrations of the glass with PET-MAD, 6 runs (96 atoms): 707 to 2,110 s each on 4 vCPUs (AMD EPYC, Intel Xeon).", "r²SCAN relaxation of the glass in the DFT code, 6 runs (96 atoms): 249 to 568 s each on 16 vCPUs (AMD EPYC).", "levels of the glass in the DFT code, once with HSE06 and twice with dielectric-dependent PBE0, 6 runs (96 atoms): 239 to 573 s each on 16 vCPUs (AMD EPYC, Intel Xeon).", "melt and quench of the insulator on the channel with PET-MAD, 10 runs (270 atoms): 1,051 to 1,424 s each on 16 vCPUs (AMD EPYC).", "r²SCAN relaxation of the stack in the DFT code, 10 runs (366 atoms): 294 to 514 s each on 16 vCPUs (AMD EPYC, Intel Xeon)."]}